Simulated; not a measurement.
{"formula": "KTe2O6", "space_group": "C2/m", "property": "refractive index and optical absorption", "method": {"name": "r²SCAN by independent particles, moved to HSE06's gap, without excitons, local fields, phonons or spin–orbit coupling", "program": "dft", "known_error": "In our tests on 54 crystals with direct gaps over 1.2 eV, it missed the refractive index measured below the gap by 3% on average, while Abbe numbers were about a quarter too high, and absorption near the edge was often only half the measured."}, "notes": ["If p, d or f levels of Te form a band edge, spin–orbit coupling mixes them, which can brighten a weak or forbidden transition, though not one that parity forbids, and can shrink the spread between polarisations.", "The onsets share the error of HSE06's gap. In our tests on 150 semiconductors to which it gave 1 to 4 eV, HSE06 missed the measured gap by 0.3 eV on average, and was up to about 1 eV too narrow in ionic ones.", "The remaining notes are on the crystal's structure and ground state.", "The gap in r²SCAN is typically 20 to 30% too narrow, by our tests."], "caution": "The crystal's structure or ground state is in some doubt; see the notes after the results.", "values": {"refractive_index_at_long_wavelengths": 1.95, "electronic_permittivity": 3.78, "refractive_index_at_589_nm": 2.03, "refractive_index_at_589_nm_by_polarisation": {"perpendicular to the bc plane": 1.95, "along b": 2.04, "along c": 2.08}, "birefringence_at_long_wavelengths": 0.114, "birefringence_at_589_nm": 0.134, "abbe_number": null, "onset_of_direct_absorption_at_1_per_μm_eV": 2.73, "onset_above_band_gap_eV": 0.26, "onset_of_direct_absorption_at_10_per_μm_eV": 4.06, "direct_absorption_at_589_nm_per_μm": 0, "efficiency_of_an_ideal_solar_cell_0.5_μm_thick_by_direct_absorption_percent": 7.4}, "structure": {"cell": {"a": 12.428, "b": 7.268, "c": 12.127, "beta": 106.7}, "sites": [["K", "4i", 0.0575, 0, 0.6865], ["K", "4i", 0.4092, 0, 0.8083], ["Te", "2a", 0, 0, 0], ["Te", "2d", 0, 0.5, 0.5], ["Te", "4e", 0.25, 0.25, 0], ["Te", "4f", 0.25, 0.25, 0.5], ["Te", "4i", 0.2375, 0, 0.2599], ["O", "4i", 0.0843, 0, 0.1597], ["O", "4i", 0.2401, 0, 0.5561], ["O", "4i", 0.3025, 0, -0.0019], ["O", "4i", 0.4964, 0, 0.3499], ["O", "8j", 0.0886, 0.1884, 0.9569], ["O", "8j", 0.1156, 0.2972, 0.5418], ["O", "8j", 0.1664, 0.1876, 0.3452], ["O", "8j", 0.2392, 0.2649, 0.8428]], "relaxed_in": "r²SCAN", "starting_structure": "a measured one from the Crystallography Open Database"}, "ground_state": {"method": "r²SCAN", "program": "dft", "energy_above_hull_meV_per_atom": 0, "magnetic_order": "none"}, "notes_on_the_results": {"notes": ["Every transition is moved up by 0.85 eV, which makes the least direct gap 2.70 eV, as in HSE06. The band gap in HSE06 is 2.47 eV, and without phonons nothing is absorbed between the two.", "The transition across r²SCAN's least direct gap, at Γ, is forbidden or nearly so: its Kane energy 2|p|²/m is under 0.01 eV. No transition at that point up to 3.0 eV higher has a mean Kane energy of 1 eV.", "Some polarisation reaches 1 per μm at 2.71 eV, and at 2.86 eV all of them do, a spread of 0.15 eV. The first polarisation lies at 44° from c and the last at 18° from a, 81° apart.", "Up to 10 eV, the mean ε₂, smoothed by 0.1 eV, has 5 peaks, of which the lowest in energy and the most prominent are 0.78 at 3.3 eV, 2.7 at 6.5 eV, 2.7 at 7.4 eV and 4.1 at 9.6 eV.", "The mean index rises by 0.0968 from 656 to 486 nm, for an Abbe number of 10.6, which doesn't count, since the crystal absorbs at or near those wavelengths.", "Sunlight (AM1.5G) offers 6.6 mA/cm² above the band gap of 2.47 eV, of which a film 500 nm thick on a mirror, with no reflection at its front, absorbs 3.7 by direct transitions. With only the radiative loss of a perfect absorber with that gap, a film's efficiency would be 7.4%.", "The remaining notes are on the crystal's structure and ground state.", "Learned potentials relaxed some other structures of this formula and put them higher, and DFT didn't calculate them, so one may still be lower."]}, "run_times": {"this_property": ["HSE06 single point with band energies (36 atoms, 24 k-points, bands at 2 k-points): 42 s on 32 vCPUs (AMD EPYC).", "r²SCAN single point with independent-particle optics (36 atoms, 32 k-points, 265 bands, k·p interpolation between the k-points): 38 s on 16 vCPUs (AMD EPYC).", "r²SCAN single point with independent-particle optics (36 atoms, 32 k-points, 1 k-point for the optics, 52 empty bands): 22 s on 16 vCPUs (AMD EPYC).", "Together these used 38 vCPU-minutes."]}}